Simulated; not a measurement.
{"formula": "Sr2SmSbO6", "space_group": "P2_1/c", "property": "point defect", "of": {"defect": "Sm on Sr's site"}, "method": {"name": "r²SCAN supercell at one k-point, searched from several starting structures in PBEsol, corrected for its size, and set against HSE06's band edges, with the 4f electrons of Sm held in the core, as many as Sm³⁺ has", "program": "VASP 6.6.1, with our DFT code for the band edges and the permittivity, and pydefect 0.10.1 for the correction", "known_error": "This sort of defect wasn't checked systematically, but donors' levels deeper than 0.1 eV were 0.4 eV from measured ones on average, and anion vacancies' 0.6 eV; any level at which the 4f shell of Sm gains or loses an electron is missing, and so is any charge that needs one; formation energies were 0.5 eV off for Schottky and Frenkel pairs, nearly all in halides, and a like calculation of neutral oxygen vacancies was 0.8 eV off."}, "notes": ["Charges from +1 to −1 were calculated, in a supercell of 80 atoms whose images lie 11.7 Å apart. There, at one mean-value k-point, away from Γ, VASP relaxed eleven defect structures with PBEsol, and then, with r²SCAN, the best at each charge that the defect held. A relaxation stops, often at its first step in the second functional, once it is predicted to gain under 4 meV more in the first or 8 meV in the second, and that gain is counted. One that runs out of steps may have up to 50 meV left. The size correction (after Kumagai and Oba) uses a static permittivity of 15.8 to 18.6 by axis.", "The remaining notes are on the crystal's structure and ground state.", "Sm is calculated as trivalent, with its 4f electrons held in the core, so their moment and levels are left out. Its PAW file is pslibrary's, regenerated with an added f projector that was set by agreement with VASP.", "Sm's empty 4f level may really lie below the conduction band, and narrow the gap.", "The gap in r²SCAN is usually too narrow, unless a real 4f level lies inside it.", "The ground state's values with spin–orbit coupling are our DFT code's without it, plus the changes that VASP finds in r²SCAN, since our DFT code can't add it with our PAW files that hold 4f electrons in the core."], "caution": "Some of these results are doubtful; see the notes after them.", "structure": {"cell": {"a": 5.859, "b": 5.948, "c": 10.159, "beta": 124.89}, "sites": [["Sr", "4e", 0.2602, 0.0388, 0.7503], ["Sm", "2a", 0, 0, 0], ["Sb", "2d", 0.5, 0, 0.5], ["O", "4e", 0.1845, 0.0268, 0.2691], ["O", "4e", 0.2714, 0.6933, 0.0429], ["O", "4e", 0.3582, 0.2276, 0.0473]], "relaxed_in": "r²SCAN", "starting_structure": "a calculated one from the Materials Project"}, "values": {"host_band_gap_eV": 5.63, "stable_charges": null, "transition_levels": [{"charges": "+1/0", "above_valence_band_eV": null, "below_conduction_band_eV": null}, {"charges": "0/-1", "above_valence_band_eV": null, "below_conduction_band_eV": null}], "formation_energy_with_fermi_level_at_valence_band_top_eV": {"+1": -2.65, "0": null, "-1": 6.7}, "formation_energy_with_fermi_level_in_mid_gap_eV": 0.16, "growth_for_these_energies": {"favours_the_defect": "most", "chemical_potentials_from_elements_at_0_K_eV": {"Sm": -5.15, "Sr": -3.52}, "in_equilibrium_with": ["elemental Sb", "solid Sm₃SbO₇ from the Materials Project", "solid Sm₂O₃ from the Materials Project"]}, "opposite_growth": {"chemical_potentials_from_elements_at_0_K_eV": {"Sm": -7.96, "Sr": -4.85}, "in_equilibrium_with": ["O₂ gas at 1000 K and 1 bar", "solid Sr₆Sb₂O₁₁ (structure by analogy)"], "adds_to_formation_energy_eV": 1.48}, "unpaired_electrons_outside_4f_shells": {"+1": 0, "0": 1, "-1": 0}}, "ground_state": {"method": "r²SCAN", "program": "our DFT code", "energy_above_hull_meV_per_atom": 0, "magnetic_order_without_4f_moments": "none"}, "notes_on_the_results": {"notes": ["Aligned by the mean electrostatic potential, HSE06's valence-band top lies 0.80 eV below r²SCAN's, and its conduction-band bottom 0.21 eV above r²SCAN's, whose gap is 4.61 eV with the supercell's settings. These values leave out spin–orbit coupling, which hardly changes the ground state's gap. The 4f electrons of Sm are held in the core, so any band edge, level or trapping that they would bring is left out. Unless it is said below, a deep level stays put while those edges move, so its depth changes by that edge's shift.", "The charges' crossing (+1/−1) lies 4.68 eV above the valence-band top.", "At a charge of +1, it has 8 O at 2.38 to 2.89 Å, where Sr had 8 O at 2.53 to 2.97 Å. At a charge of −1, it has 8 O at 2.13 to 3.11 Å, where Sr had 8 O at 2.53 to 2.97 Å, and one O atom has moved 0.8 Å towards the defect's site. At a charge of 0 the defect has the localised electron. 32% of its orbital is on one Sb, with 53% in all on six O nearby. The Sb's 6 bonds to O, of 1.99 to 2.02 Å, lengthen by between 0.09 and 0.16 Å.", "The following capture's numbers are only for information, and aren't settled, since the energy of one of its two charges isn't. At a charge of 0 the defect can capture a hole from the valence-band top, which frees 4.51 eV. The atoms then move, by 1.8 amu^½ Å in mass-weighted distance, and give 1.48 eV to phonons, so the emission peaks at 3.03 eV. Of that relaxation, 0.35 eV is the correction for the cell's size, mostly for the ions' polarisation beyond it. The motion and its forces are only those within the cell. By the forces that set off that motion, the phonons' mean energy is 71 meV, and so the Huang–Rhys factor is 21. That makes the band 0.76 eV wide at half its height in the cold, and 0.81 eV at 300 K. The two states' parabolas cross 1.5 eV up, which is the classical barrier to capture without light. Any error in HSE06's gap passes into these energies.", "At a charge of 0 the electron is loosely trapped. In our tests such ones came out up to 1.1 eV deeper than in HSE06, so that charge's energy and levels aren't settled.", "These numbers aren't settled, and are only for information. The charges that came out stable are +1, 0 and −1. With the Fermi level at the valence-band top, the formation energy came out at 1.86 eV at a charge of 0. A localised carrier's energy is from an orbital of the distorted cell without it, and moves with its band edge from r²SCAN to HSE06. Counted from the valence-band top, the runs put the level (+1/0) at 4.51 eV and the level (0/−1) at 4.84 eV.", "O₂ is taken as no richer than at 1000 K and 1 bar, and all else is at 0 K. With the Fermi level less than 2.65 eV above the valence-band top its energy is below zero, so it would form until it had pushed the Fermi level back.", "Only the nearest neighbours are listed, so longer bonds may be left out. HSE06 often makes so wide a gap too narrow, by a few tenths of an eV or, in the widest, by over 2 eV, so levels may lie further from one edge or both than is given, and one just inside the true gap may be missed. The edges' error also passes into the formation energies of charged states, and of those with a shallow or localised carrier.", "The remaining notes are on the crystal's structure and ground state.", "Learned potentials relaxed some other structures of this formula and put them higher, and DFT didn't calculate them, so one may still be lower."]}, "run_times": {"this_property": ["Our DFT code, r²SCAN single point (20 atoms, 36 k-points): 9 s on 4 vCPUs (Intel Xeon).", "Our DFT code, HSE06 single point with band energies (20 atoms, 24 k-points, bands at 3 k-points): 2.2 min on 16 vCPUs (Intel Xeon).", "Our DFT code, r²SCAN single point with band energies (20 atoms, 64 k-points, bands at 4 k-points): 31 s on 4 vCPUs (Intel Xeon).", "Our DFT code, r²SCAN DFPT Γ-point phonons, permittivity and Born charges with their ground state (20 atoms, 36 k-points, 144-point k-mesh for the field's response in a reduced basis): 7.5 min on 16 vCPUs (AMD EPYC).", "pydefect, finite-size charge corrections, 18 runs: 2 to 3 s each on 4 vCPUs (AMD EPYC), summing to 40 s.", "Its runs, timed or not, include those on the perfect crystal, and any on an element, but not those behind its hull of competing phases."]}}